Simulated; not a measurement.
{"series": "AlN with 3n Si on cation sites and n cation vacancies, in a cell of 48 formula units, stress-free", "what_changes": "the number n", "about": "These values are gathered from the members' own records, and the series may have further members that aren't given here. A pair of members is compared in the methods that have both. The methods disagree on it if two put it in opposite orders, each by more than any stated margin, and it's otherwise too close to tell if one is within that margin. Signs are counted likewise. A percentage is null where the mean size is within the margin. Agreement between methods doesn't show that they're right.", "quantities": [{"quantity": "the rock salt phase's energy over the wurtzite phase's, in meV per formula unit", "methods_and_checks": ["DFT, from structures that the learned potential PET-MAD proposed. Each semilocal functional has its own relaxations, and any other method is a single point on those of r²SCAN+rVV10. Rock salt's cations are always quasi-random. The nearest checks against measurements follow, for r²SCAN+rVV10. The dopant's share past which rock salt is lower than wurtzite, against where it first appears in films: 33% off on 4 values (mark 25%). This missed our marks. It's 49% against 35 to 40% in AlScN, 37% against 58% in ZnMgO, and 19% against 30% in AlCrN."], "members": [{"member": "n = 0 (Al48N48)", "r²SCAN+rVV10": 300.9, "r²SCAN": 342.2, "PBEsol": 208.7, "LDA": 194.0, "HSE06": 290.4, "RPA@r²SCAN": 313.4}, {"member": "n = 1 (Al44Si3N48)", "r²SCAN+rVV10": 301.5, "r²SCAN": 342.8, "PBEsol": 205.9, "LDA": 190.7, "HSE06": 290.6}, {"member": "n = 2 (Al40Si6N48)", "r²SCAN+rVV10": 319.5, "r²SCAN": 360.7, "PBEsol": 219.5, "LDA": 204.0, "HSE06": 308.3}, {"member": "n = 3 (Al36Si9N48)", "r²SCAN+rVV10": 343.0, "r²SCAN": 383.6, "PBEsol": 239.1, "LDA": 224.1, "HSE06": 331.7}], "agreement": {"margin": 2.0, "all methods": {"on_each_member's_sign": {"agree": 4, "disagree": 0}, "on_each_pair's_order": {"agree": 5, "disagree": 0, "too_close_to_tell": 1}}, "r²SCAN against r²SCAN+rVV10": {"on_each_member's_sign": {"agree": 4, "disagree": 0}, "on_each_pair's_order": {"agree": 5, "disagree": 0, "too_close_to_tell": 1}, "mean_difference": 41.1, "mean_absolute_difference_as_percent_of_the_mean_size": 13.0, "mean_absolute_difference_in_changes_between_members_as_percent_of_their_mean_size": 1.5}, "PBEsol against r²SCAN+rVV10": {"on_each_member's_sign": {"agree": 4, "disagree": 0}, "on_each_pair's_order": {"agree": 5, "disagree": 0, "too_close_to_tell": 1}, "mean_difference": -97.9, "mean_absolute_difference_as_percent_of_the_mean_size": 31.0, "mean_absolute_difference_in_changes_between_members_as_percent_of_their_mean_size": 27.4}, "LDA against r²SCAN+rVV10": {"on_each_member's_sign": {"agree": 4, "disagree": 0}, "on_each_pair's_order": {"agree": 5, "disagree": 0, "too_close_to_tell": 1}, "mean_difference": -113.0, "mean_absolute_difference_as_percent_of_the_mean_size": 35.7, "mean_absolute_difference_in_changes_between_members_as_percent_of_their_mean_size": 28.2}, "HSE06 against r²SCAN+rVV10": {"on_each_member's_sign": {"agree": 4, "disagree": 0}, "on_each_pair's_order": {"agree": 5, "disagree": 0, "too_close_to_tell": 1}, "mean_difference": -11.0, "mean_absolute_difference_as_percent_of_the_mean_size": 3.5, "mean_absolute_difference_in_changes_between_members_as_percent_of_their_mean_size": 1.9}}}, {"quantity": "the wurtzite phase's gap, in eV", "methods_and_checks": ["DFT, from structures that the learned potential PET-MAD proposed. Each semilocal functional has its own relaxations, and any other method is a single point on those of r²SCAN+rVV10. The gap counts a defect's level. The nearest checks against measurements follow. The HSE06 gap, against AlScN, AlBN, AlYN and ZnMgO films: 12% off on 13 values (mark 10%); the changes are 39% off; 7 of 8 go the right way. This missed our marks."], "members": [{"member": "n = 0 (Al48N48)", "r²SCAN+rVV10": 4.89, "r²SCAN": 4.9, "PBEsol": 4.11, "LDA": 4.42, "HSE06": 5.63, "G₀W₀@r²SCAN": 6.42}, {"member": "n = 1 (Al44Si3N48)", "r²SCAN+rVV10": 3.27, "r²SCAN": 3.27, "PBEsol": 2.6, "LDA": 2.86, "HSE06": 4.03}, {"member": "n = 2 (Al40Si6N48)", "r²SCAN+rVV10": 3.4, "r²SCAN": 3.4, "PBEsol": 2.74, "LDA": 3.0, "HSE06": 4.19}, {"member": "n = 3 (Al36Si9N48)", "r²SCAN+rVV10": 3.83, "r²SCAN": 3.83, "PBEsol": 3.15, "LDA": 3.4, "HSE06": 4.62}], "agreement": {"margin": 0.03, "all methods": {"on_each_member's_sign": {"agree": 4, "disagree": 0}, "on_each_pair's_order": {"agree": 6, "disagree": 0}}, "r²SCAN against r²SCAN+rVV10": {"on_each_member's_sign": {"agree": 4, "disagree": 0}, "on_each_pair's_order": {"agree": 6, "disagree": 0}, "mean_difference": 0.0025, "mean_absolute_difference_as_percent_of_the_mean_size": 0.1, "mean_absolute_difference_in_changes_between_members_as_percent_of_their_mean_size": 0.6}, "PBEsol against r²SCAN+rVV10": {"on_each_member's_sign": {"agree": 4, "disagree": 0}, "on_each_pair's_order": {"agree": 6, "disagree": 0}, "mean_difference": -0.697, "mean_absolute_difference_as_percent_of_the_mean_size": 18.1, "mean_absolute_difference_in_changes_between_members_as_percent_of_their_mean_size": 7.0}, "LDA against r²SCAN+rVV10": {"on_each_member's_sign": {"agree": 4, "disagree": 0}, "on_each_pair's_order": {"agree": 6, "disagree": 0}, "mean_difference": -0.427, "mean_absolute_difference_as_percent_of_the_mean_size": 11.1, "mean_absolute_difference_in_changes_between_members_as_percent_of_their_mean_size": 4.3}, "HSE06 against r²SCAN+rVV10": {"on_each_member's_sign": {"agree": 4, "disagree": 0}, "on_each_pair's_order": {"agree": 6, "disagree": 0}, "mean_difference": 0.77, "mean_absolute_difference_as_percent_of_the_mean_size": 20.0, "mean_absolute_difference_in_changes_between_members_as_percent_of_their_mean_size": 3.4}}}, {"quantity": "the barrier to uniform reversal by the layered hexagonal structure, in meV per formula unit", "methods_and_checks": ["DFT, from structures that the learned potential PET-MAD proposed. Each semilocal functional has its own relaxations, and any other method is a single point on those of r²SCAN+rVV10. A barrier is its top over the starting state, so it leaves out the larger climb from any lower structure on the way. Barriers have no measured values. The nearest checks against measurements follow, for r²SCAN+rVV10. The steepest slope of a uniform reversal's energy against its polarisation, in stress-free cells, against alloy films' coercive fields: 4.0 times as large on 9 values (mark 50%). This missed our marks. In clamped AlScN it's 6 times. Films switch by nuclei and moving walls. That slope's relative changes, against those of coercive fields: the changes are 39% off; 12 of 14 go the right way. This met our marks."], "members": [{"member": "n = 0 (Al48N48)", "r²SCAN+rVV10": 226.2, "r²SCAN": 234.8, "PBEsol": 194.5, "LDA": 194.1, "HSE06": 223.6, "RPA@r²SCAN": 243.0}, {"member": "n = 1 (Al44Si3N48)", "r²SCAN+rVV10": 220.1, "r²SCAN": 229.5, "PBEsol": 186.7, "LDA": 184.9, "HSE06": 217.8}, {"member": "n = 2 (Al40Si6N48)", "r²SCAN+rVV10": 222.6, "r²SCAN": 232.5, "PBEsol": 186.4, "LDA": 183.7, "HSE06": 219.6}, {"member": "n = 3 (Al36Si9N48)", "r²SCAN+rVV10": 230.9, "r²SCAN": 241.6, "PBEsol": 192.9, "LDA": 188.4, "HSE06": 228.7}], "agreement": {"margin": 2.0, "all methods": {"on_each_member's_sign": {"agree": 4, "disagree": 0}, "on_each_pair's_order": {"agree": 4, "disagree": 1, "too_close_to_tell": 1}}, "r²SCAN against r²SCAN+rVV10": {"on_each_member's_sign": {"agree": 4, "disagree": 0}, "on_each_pair's_order": {"agree": 6, "disagree": 0}, "mean_difference": 9.65, "mean_absolute_difference_as_percent_of_the_mean_size": 4.3, "mean_absolute_difference_in_changes_between_members_as_percent_of_their_mean_size": 18.9}, "PBEsol against r²SCAN+rVV10": {"on_each_member's_sign": {"agree": 4, "disagree": 0}, "on_each_pair's_order": {"agree": 4, "disagree": 0, "too_close_to_tell": 2}, "mean_difference": -34.8, "mean_absolute_difference_as_percent_of_the_mean_size": 15.5, "mean_absolute_difference_in_changes_between_members_as_percent_of_their_mean_size": 60.3}, "LDA against r²SCAN+rVV10": {"on_each_member's_sign": {"agree": 4, "disagree": 0}, "on_each_pair's_order": {"agree": 4, "disagree": 1, "too_close_to_tell": 1}, "mean_difference": -37.2, "mean_absolute_difference_as_percent_of_the_mean_size": 16.5, "mean_absolute_difference_in_changes_between_members_as_percent_of_their_mean_size": 96.9}, "HSE06 against r²SCAN+rVV10": {"on_each_member's_sign": {"agree": 4, "disagree": 0}, "on_each_pair's_order": {"agree": 5, "disagree": 0, "too_close_to_tell": 1}, "mean_difference": -2.52, "mean_absolute_difference_as_percent_of_the_mean_size": 1.1, "mean_absolute_difference_in_changes_between_members_as_percent_of_their_mean_size": 7.5}}}, {"quantity": "the barrier on the lowest free path found, in meV per formula unit", "methods_and_checks": ["DFT, from structures that the learned potential PET-MAD proposed. Each semilocal functional has its own relaxations, and any other method is a single point on those of r²SCAN+rVV10. A barrier is its top over the starting state, so it leaves out the larger climb from any lower structure on the way. On a free path the rows of atoms needn't reverse in step, so its barrier depends on the cell's size. The main method is r²SCAN+rVV10. The other methods have only the saddle that is highest in the main one. Barriers have no measured values. The nearest checks against measurements follow, for r²SCAN+rVV10. The steepest slope of a uniform reversal's energy against its polarisation, in stress-free cells, against alloy films' coercive fields: 4.0 times as large on 9 values (mark 50%). This missed our marks. In clamped AlScN it's 6 times. Films switch by nuclei and moving walls. That slope's relative changes, against those of coercive fields: the changes are 39% off; 12 of 14 go the right way. This met our marks."], "members": [{"member": "n = 0 (Al48N48)", "r²SCAN+rVV10": 95.0, "r²SCAN": 91.4, "PBEsol": 92.5, "LDA": 96.0, "HSE06": 92.0}, {"member": "n = 1 (Al44Si3N48)", "r²SCAN+rVV10": 69.5, "r²SCAN": 66.6, "PBEsol": 67.7, "LDA": 70.2, "HSE06": 67.5}, {"member": "n = 2 (Al40Si6N48)", "r²SCAN+rVV10": 82.3, "r²SCAN": 79.4, "PBEsol": 80.0, "LDA": 83.0, "HSE06": 80.2}, {"member": "n = 3 (Al36Si9N48)", "r²SCAN+rVV10": 77.2, "r²SCAN": 74.9, "PBEsol": 74.8, "LDA": 76.8, "HSE06": 75.7}], "agreement": {"margin": 2.0, "all methods": {"on_each_member's_sign": {"agree": 4, "disagree": 0}, "on_each_pair's_order": {"agree": 6, "disagree": 0}}, "r²SCAN against r²SCAN+rVV10": {"on_each_member's_sign": {"agree": 4, "disagree": 0}, "on_each_pair's_order": {"agree": 6, "disagree": 0}, "mean_difference": -2.92, "mean_absolute_difference_as_percent_of_the_mean_size": 3.6, "mean_absolute_difference_in_changes_between_members_as_percent_of_their_mean_size": 4.8}, "PBEsol against r²SCAN+rVV10": {"on_each_member's_sign": {"agree": 4, "disagree": 0}, "on_each_pair's_order": {"agree": 6, "disagree": 0}, "mean_difference": -2.25, "mean_absolute_difference_as_percent_of_the_mean_size": 2.8, "mean_absolute_difference_in_changes_between_members_as_percent_of_their_mean_size": 2.7}, "LDA against r²SCAN+rVV10": {"on_each_member's_sign": {"agree": 4, "disagree": 0}, "on_each_pair's_order": {"agree": 6, "disagree": 0}, "mean_difference": 0.5, "mean_absolute_difference_as_percent_of_the_mean_size": 0.9, "mean_absolute_difference_in_changes_between_members_as_percent_of_their_mean_size": 5.1}, "HSE06 against r²SCAN+rVV10": {"on_each_member's_sign": {"agree": 4, "disagree": 0}, "on_each_pair's_order": {"agree": 6, "disagree": 0}, "mean_difference": -2.15, "mean_absolute_difference_as_percent_of_the_mean_size": 2.7, "mean_absolute_difference_in_changes_between_members_as_percent_of_their_mean_size": 5.6}}}, {"quantity": "the polarisation that reverses by the layered hexagonal structure, in μC/cm²", "methods_and_checks": ["DFT, from structures that the learned potential PET-MAD proposed. Each semilocal functional has its own relaxations, and any other method is a single point on those of r²SCAN+rVV10. The nearest checks against measurements follow, for r²SCAN+rVV10. The polarisation, against the remanent one of AlScN, AlBN, AlYN, AlGdN, GaScN and ZnMgO films: 7% off on 15 values (mark 10%); the changes are 37% off; 6 of 6 go the right way. This met our marks."], "members": [{"member": "n = 0 (Al48N48)", "r²SCAN+rVV10": 135.0, "r²SCAN": 134.7, "PBEsol": 133.8, "LDA": 136.0}, {"member": "n = 1 (Al44Si3N48)", "r²SCAN+rVV10": 136.7, "r²SCAN": 136.4, "PBEsol": 135.5, "LDA": 137.7}, {"member": "n = 2 (Al40Si6N48)", "r²SCAN+rVV10": 137.0, "r²SCAN": 136.7, "PBEsol": 135.8, "LDA": 137.8}, {"member": "n = 3 (Al36Si9N48)", "r²SCAN+rVV10": 138.9, "r²SCAN": 138.7, "PBEsol": 137.7, "LDA": 139.8}], "agreement": {"margin": 0.3, "all methods": {"on_each_member's_sign": {"agree": 4, "disagree": 0}, "on_each_pair's_order": {"agree": 5, "disagree": 0, "too_close_to_tell": 1}}, "r²SCAN against r²SCAN+rVV10": {"on_each_member's_sign": {"agree": 4, "disagree": 0}, "on_each_pair's_order": {"agree": 5, "disagree": 0, "too_close_to_tell": 1}, "mean_difference": -0.275, "mean_absolute_difference_as_percent_of_the_mean_size": 0.2, "mean_absolute_difference_in_changes_between_members_as_percent_of_their_mean_size": 2.5}, "PBEsol against r²SCAN+rVV10": {"on_each_member's_sign": {"agree": 4, "disagree": 0}, "on_each_pair's_order": {"agree": 5, "disagree": 0, "too_close_to_tell": 1}, "mean_difference": -1.2, "mean_absolute_difference_as_percent_of_the_mean_size": 0.9, "mean_absolute_difference_in_changes_between_members_as_percent_of_their_mean_size": 0.0}, "LDA against r²SCAN+rVV10": {"on_each_member's_sign": {"agree": 4, "disagree": 0}, "on_each_pair's_order": {"agree": 5, "disagree": 0, "too_close_to_tell": 1}, "mean_difference": 0.925, "mean_absolute_difference_as_percent_of_the_mean_size": 0.7, "mean_absolute_difference_in_changes_between_members_as_percent_of_their_mean_size": 5.8}}}]}